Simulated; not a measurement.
{"formula": "KPbCo2Cl8", "space_group": "R-3", "property": "relaxed structure and formation energy", "method": {"name": "r²SCAN+U+rVV10 (U = 2.3 eV on Co)", "program": "dft", "known_error": "On oxides and halides with a U in our tests, it missed measured formation enthalpies by 0.03 eV per atom and volumes by 2% on average. Its competing phases and elements may have used any of our builds. Put on one zero, their energies agreed within 0.13 meV per atom in nine of ten, but about one magnetic run in fifty ended in another state."}, "notes": ["A learned potential took the relaxation's first steps, and DFT finished it. No distortion of lower symmetry was looked for, except any that an order of spins or orbitals brings, so the crystal may be unstable against one.", "The values with spin–orbit coupling rest on a further run, with no atom moved and the spins started along c. All the others leave it out. In our tests on four compounds of Pb, formation energies lay 0.12 eV per atom below measured enthalpies on average without the coupling, and 0.03 below with it.", "The hull is built from a list of measured and predicted phases of these elements, in the same method. Most of those were relaxed by a learned potential and then loosely by DFT, which in a few left the potential's cell as it was.", "The energies of the metals with a U, and of O₂, F₂ and Cl₂, each have a shift that is fitted to measured formation enthalpies.", "The states at the Fermi level are averaged over about 0.1 eV.", "A label such as Cl1 counts that element's sites, in the structure's order.", "The formation energy is relative to bcc K, fcc Pb, Co's fitted energy and Cl₂'s fitted energy.", "Our list of phases has no other structure of this formula, so none was compared.", "r²SCAN+U+rVV10 can choose the wrong magnetic order, or give one to a crystal that really has none."], "caution": "Some of these results are doubtful; see the notes after them.", "values": {"formation_energy_eV_per_atom": -1.169, "energy_above_hull_meV_per_atom": 106, "band_gap_eV": 0.0, "states_at_fermi_level_per_eV_per_atom": 0.43, "unenhanced_sommerfeld_coefficient_mJ_per_K2_per_mol_of_atoms": 1.02, "density_g_per_cm3": 3.39, "volume_Å3_per_atom": 26.42, "magnetic_order": "ferromagnetic", "kind_of_order_is_decided_in_this_method": false, "net_moment_μB_per_formula_unit": 6.71, "formation_energy_with_spin_orbit_eV_per_atom": -1.144, "band_gap_with_spin_orbit_eV": 0.0, "dimensions_of_bonding": 3, "is_polar": false, "nearest_neighbours_Å": {"Co–Cl": 2.2, "Pb–Cl": 2.79, "K–Cl": 3.49}, "neighbours": {"K": "12 Cl (6 at 3.49 and 6 at 3.70 Å) [KCl₁₂ cuboctahedron]", "Pb": "6 Cl at 2.79 Å [PbCl₆ octahedron]", "Co": "4 Cl (1 at 2.20 and 3 at 2.26 Å) [CoCl₄ tetrahedron]", "Cl1": "1 Co at 2.20 Å and 3 K at 3.70 Å", "Cl2": "1 Co at 2.26 Å, 1 Pb at 2.79 Å (Co–Cl–Pb 119°) and 1 K at 3.49 Å"}, "lowest_mixture_of_other_formulas": [{"formula": "CoCl2", "space_group": "R-3m", "share_of_atoms": 0.5, "formation_energy_eV_per_atom": -1.06, "structure_is_from": "the Materials Project"}, {"formula": "K2PbCl6", "space_group": "P2_1/c", "share_of_atoms": 0.375, "formation_energy_eV_per_atom": -1.524, "structure_is_from": "the Materials Project"}, {"formula": "PbCl2", "space_group": "Pnma", "share_of_atoms": 0.125, "formation_energy_eV_per_atom": -1.389, "structure_is_from": "the Materials Project"}], "energy_above_that_mixture_meV_per_atom": 106}, "structure": {"cell": {"a": 6.403, "c": 26.792}, "sites": [["K", "3a", 0, 0, 0], ["Pb", "3b", 0, 0, 0.5], ["Co", "6c", 0, 0, 0.2533], ["Cl", "6c", 0, 0, 0.3353], ["Cl", "18f", -0.016, 0.3503, 0.4407]], "relaxed_in": "r²SCAN+U+rVV10 (U = 2.3 eV on Co)", "before_relaxation": {"source": "a calculated one from the Alexandria database", "space_group": "R-3", "cell": {"a": 6.573, "c": 28.414}, "sites": [["K", "3a", 0, 0, 0], ["Pb", "3b", 0, 0, 0.5], ["Co", "6c", 0, 0, 0.2529], ["Cl", "6c", 0, 0, 0.3294], ["Cl", "18f", 0.0008, 0.3596, 0.4391]]}}, "notes_on_the_results": {"notes": ["Through its 6 Cl, Pb shares corners with 6 Co. Through its 4 Cl, Co shares corners with 3 Pb. That count leaves out K.", "The magnetic order is undecided, since the lowest states are too close to rank with confidence.", "Occupations of the d shells' natural orbitals, out of 1 for each spin, with U = 2.3 eV on Co: Co, majority 1.00 × 2, 0.99 × 3 and minority 0.94 × 2, 0.16, 0.12 × 2.", "The electrons with a U may settle in several states, and this is the lowest that a search found in this cell.", "Its Fermi level lies about 0.2 eV below a gap of about 2.7 eV, with 1 hole between them for every 12 atoms.", "The crystal comes out as a metal with its U, which suits insulators: a U favours moments, and an order of charges or orbitals that would open a gap can be missed."]}, "run_times": {"relaxation_and_ground_state": ["The learned potential PET-OMat, first guess at the structure, which DFT may not use (12 atoms): 11 s on 4 vCPUs (AMD EPYC).", "r²SCAN+U+rVV10 single point (12 atoms, 32 k-points, spin-polarised): 88 s on 4 vCPUs (Intel Xeon).", "r²SCAN+U+rVV10 search for the lowest filling of the orbitals, 2 runs (12 atoms, spin-polarised, light settings): 44 s (12 k-points) and 12 min (16 k-points) on 4 vCPUs (Intel Xeon).", "r²SCAN+U+rVV10 single point, 5 runs (12 atoms, spin-polarised): from 14 s (18 k-points, light settings) to 5.6 min (32 k-points) on 4 vCPUs (Intel Xeon), summing to 11 min.", "r²SCAN+U+rVV10 single point, 14 runs: from 9 s (12 atoms, 32 k-points, spin-polarised) to 6.5 min (24 atoms, 192 k-points, spin-polarised) on 16 vCPUs, summing to 13 min.", "r²SCAN+U+rVV10 relaxation, 5 runs (spin-polarised): from 31 s (12 atoms, 320 k-points, 2 steps) to 4.9 min (24 atoms, 192 k-points, 4 steps) on 16 vCPUs, summing to 9.0 min.", "r²SCAN+U+rVV10 single point with band energies, 2 runs (12 atoms, 384 k-points, spin-polarised): 48 s (bands at 52 k-points) and 2.6 min (bands at 379 k-points) on 16 vCPUs.", "r²SCAN+U+rVV10 single point with density of states (12 atoms, 75 k-points, 600-point k-mesh for the density of states, spin-polarised): 19 s on 16 vCPUs (AMD EPYC).", "r²SCAN+U+rVV10+SOC single point with density of states (12 atoms, 75 k-points, 600-point k-mesh for the density of states): 70 s on 16 vCPUs (AMD EPYC).", "Together these used 8.8 vCPU-hours."]}}